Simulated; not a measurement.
{"formula": "CuFeO2", "space_group": "P6_3/mmc", "property": "relaxed structure and formation energy", "method": {"name": "r²SCAN+U (U = 2.5 eV on Fe)", "program": "dft", "known_error": "On oxides and halides with a U in our tests, it missed measured formation enthalpies by 0.03 eV per atom and volumes by 1% on average. Its competing phases and elements may have used any of our builds. Put on one zero, their energies agreed within 0.13 meV per atom in nine of ten, but about one magnetic run in fifty ended in another state."}, "notes": ["A learned potential took the relaxation's first steps, and DFT finished it. No distortion of lower symmetry was looked for, except any that an order of spins or orbitals brings, so the crystal may be unstable against one.", "The hull is built from a list of measured and predicted phases of these elements, in the same method. Most of those were relaxed by a learned potential and then loosely by DFT, which in a few left the potential's cell as it was.", "The energies of the metals with a U, and of O₂, F₂ and Cl₂, each have a shift that is fitted to measured formation enthalpies.", "The formation energy is relative to fcc Cu, Fe's fitted energy and O₂'s fitted energy.", "r²SCAN binds monovalent Cu in oxides too weakly against divalent Cu and the metal, by about 0.1 eV for each Cu atom in our test against measurement. So it makes Cu₂O unstable against CuO and Cu, though the real one is stable.", "Its gap is called direct or indirect in the zone of the magnetic cell, which is 4 times as large as the crystal's primitive cell and folds its bands.", "In our tests on oxides, the gap in r²SCAN with a U missed measured ones by 0.5 eV on average, and was about as often too wide as too narrow.", "r²SCAN+U can choose the wrong magnetic order, or give one to a crystal that really has none."], "caution": "Some of these results are doubtful; see the notes after them.", "values": {"formation_energy_eV_per_atom": -1.264, "energy_above_hull_meV_per_atom": 12, "band_gap_eV": 1.04, "gap_is_direct": false, "least_direct_gap_eV": 1.1, "density_g_per_cm3": 5.5, "volume_Å3_per_atom": 11.42, "magnetic_order": "antiferromagnetic", "kind_of_order_is_decided_in_this_method": true, "net_moment_μB_per_formula_unit": 0.0, "dimensions_of_bonding": 3, "is_polar": false, "nearest_neighbours_Å": {"Cu–O": 1.83, "Fe–O": 2.03}, "neighbours": {"Cu": "2 O at 1.83 Å (180° apart)", "Fe": "6 O at 2.03 Å [FeO₆ octahedron, angles 83 to 97°]", "O": "1 Cu at 1.83 Å and 3 Fe at 2.03 Å"}, "shortest_distances_of_other_pairs_Å": {"Cu–Cu": 3.04, "Fe–Fe": 3.04, "Cu–Fe": 3.35}, "lowest_mixture_of_other_formulas": [{"formula": "Fe2O3", "space_group": "R-3c", "share_of_atoms": 0.625, "formation_energy_eV_per_atom": -1.703, "structure_is_from": "the Materials Project"}, {"formula": "CuO", "space_group": "C2/c", "share_of_atoms": 0.25, "formation_energy_eV_per_atom": -0.845, "structure_is_from": "the Materials Project"}, {"formula": "Cu", "share_of_atoms": 0.125}], "energy_above_that_mixture_meV_per_atom": 12}, "measured": ["Measured at an unlisted temperature: a = 3.035 Å and c = 11.449 Å (Acta Crystallographica C 47, 2644, 1991; COD 2020230). The relaxed volume is 0.1% larger. In the measured cell, the relaxed fractional coordinates put every atom within 0.01 Å of its measured place.", "Measured on FeCuO2 (R-3m): band gap 1.15 eV (optical).", "Measured on CuFeO2 (R-3m): band gap 1.5 eV (p-type).", "Measured on CuFeO2 (delafossite, R-3m): band gap 1.5 eV.", "Measured on CuFeO2 (delafossite, R-3m): density 5.41 g/cm³.", "Measured on CuFeO2 (delafossite, R-3m): density 5.52 g/cm³ (synthetic).", "Measured on CuFeO2 (R-3m): formation enthalpy -512.9 kJ/mol (298 K).", "Measured on CuFeO2 (R-3m): formation enthalpy -127.3 kcal/mol (single crystal, 298 K).", "Measured on CuFeO2 (delafossite, rhombohedral, R-3m): saturation moment per atom 1.25 μB (powder, in a saturating field, 8 K, pulsed-field magnetization).", "Measured: volume 11.42 Å³/atom (diffraction)."], "structure": {"cell": {"a": 3.04, "c": 11.422}, "sites": [["Cu", "2c", "1/3", "2/3", 0.25], ["Fe", "2a", 0, 0, 0], ["O", "4f", "1/3", "2/3", 0.0901]], "relaxed_in": "r²SCAN+U (U = 2.5 eV on Fe)", "before_relaxation": {"source": "a measured one from the Crystallography Open Database", "space_group": "P6_3/mmc", "cell": {"a": 3.035, "c": 11.449}, "sites": [["Cu", "2c", "1/3", "2/3", 0.25], ["Fe", "2a", 0, 0, 0], ["O", "4f", "1/3", "2/3", 0.0892]]}}, "notes_on_the_results": {"notes": ["Through its 6 O, Fe shares edges with 6 Fe. That count leaves out Cu.", "Another structure of this formula, a measured one (COD 1533117) in space group R-3m, is level with the crystal, and has nearly the same volume.", "The relaxed crystal is itself among the listed phases, one from the Materials Project, and the Materials Project or the COD lists a sample in its space group.", "In its magnetic order, a distortion strains the crystal by up to 0.2%, which is averaged out in the structure that is given.", "Occupations of the d shells' natural orbitals, out of 1 for each spin, with U = 2.5 eV on Fe: Fe, majority 1.00 × 3, 0.99 × 2 and minority 0.28, 0.27, 0.09 × 2, 0.07."]}, "run_times": {"relaxation_and_ground_state": ["r²SCAN+U single point, 11 runs (spin-polarised): from 8 s (8 atoms, 128 k-points) to 38 s (16 atoms, 200 k-points, light settings) on 4 vCPUs (AMD EPYC), summing to 3.3 min.", "r²SCAN+U single point, 7 runs (spin-polarised): from 13 s (16 atoms, 200 k-points, light settings) to 1.7 min (32 atoms, 144 k-points) on 16 vCPUs (AMD EPYC), summing to 4.0 min.", "r²SCAN+U relaxation (8 atoms, 300 k-points, spin-polarised, 5 steps): 16 s on 4 vCPUs (AMD EPYC).", "r²SCAN+U relaxation, 3 runs (spin-polarised): from 9 s (16 atoms, 48 k-points, 6 steps) to 21 s (32 atoms, 24 k-points, 5 steps) on 16 vCPUs (AMD EPYC), summing to 47 s.", "r²SCAN+U single point (8 atoms, 300 k-points, light settings): 8 s on 4 vCPUs (AMD EPYC).", "r²SCAN+U single point with band energies, 3 runs (32 atoms, 144 k-points, spin-polarised): from 36 s (bands at 6 k-points) to 44 s (bands at 22 k-points) on 16 vCPUs (AMD EPYC), summing to 2.0 min.", "Together these used 2.0 vCPU-hours."]}}